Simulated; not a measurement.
{"formula": "SmAsSe", "space_group": "P4/nmm", "property": "Seebeck coefficient against doping and temperature", "of": {"carriers": "electrons"}, "method": {"name": "Boltzmann equation at a constant relaxation time, on r²SCAN's bands with spin–orbit coupling", "program": "VASP 6.6.1 and BoltzTraP2 26.3.1", "known_error": "In our tests on six undoped semimetals at 300 K, it had the wrong sign in four, and missed the measured coefficients by 9 to 177 μV/K. In later tests with our DFT code on ScAs and WSi₂, whose bands overlap by over 1 eV, it had the right signs, and missed their small coefficients by up to 7 μV/K. Our only test on a doped crystal whose bands overlap by over 0.1 eV in r²SCAN was Cu₃SbSe₄, which is really a semiconductor, and there it missed measured coefficients by up to 340 μV/K."}, "notes": ["The bands are VASP's, with its own PAW files, since our DFT code can't give spin–orbit coupling with the PAW files that we made to hold 4f in the core. So their gap without the coupling can differ from the ground state's.", "BoltzTraP2 interpolated the bands from 677 k-points that symmetry leaves distinct, and misses further points near the edges by about 27 meV.", "Each mass is that of one parabolic band with as many electrons and the same conductivity or Seebeck coefficient. Those are of the electrons alone, and count the undoped crystal's own among them.", "While one sign of carrier conducts, the coefficient depends on how the relaxation time changes with energy, and not on its length. The second set of values has scattering in proportion to the density of states, which in doped crystals missed measurements by more, nearly always falling short, and sometimes had the wrong sign. Among undoped semimetals it had the measured sign in CoSi, NbP, NbAs, TaAs and ScAs, but on r²SCAN's bands not in Fe₂VAl.", "Doping only moves the Fermi level in the static crystal's bands, which is crude at 10²¹ per cm³. Phonon drag and polarons are left out, and whether the crystal can be so doped or so heated isn't calculated.", "The remaining notes are on the crystal's structure and ground state.", "A real form can lie above another if it is made at high pressure or temperature. DFT can also misrank two forms, as r²SCAN puts rutile above anatase, and hcp Co above bcc.", "Sm is calculated as trivalent, with its 4f electrons held in the core, so their moment and levels are left out. Its PAW file is pslibrary's, regenerated with an added f projector that was set by agreement with VASP.", "Sm's empty 4f level may really lie below the conduction band, and narrow the gap."], "caution": "Some of these results are doubtful; see the notes after them.", "values": {"seebeck_coefficient_microvolt_per_K": null}, "structure": {"origin_choice": 2, "cell": {"a": 3.957, "c": 8.933}, "sites": [["Sm", "2c", 0.25, 0.25, 0.278], ["As", "2a", 0.75, 0.25, 0], ["Se", "2c", 0.25, 0.25, 0.625]], "relaxed_in": "r²SCAN", "starting_structure": "a calculated one from the Materials Project"}, "ground_state": {"method": "r²SCAN", "program": "our DFT code", "energy_above_hull_meV_per_atom": 35, "magnetic_order_without_4f_moments": "none"}, "notes_on_the_results": {"notes": ["The interpolation misses further points near the edges by about 27 meV, which is more than our check allows. So the figures are only a guide, and aren't counted as this crystal's values.", "The undoped crystal's own electrons and holes change the coefficient by 10 μV/K or more up to 10²⁰ per cm³ at 300 K, up to 10²⁰ at 600 K and up to 10²¹ at 900 K, and the second set's often at heavier doping and lower temperature too. Those values, of which some even have their sign reversed, hang on the overlap, and on giving electrons and holes the same relaxation time. r²SCAN can close a real gap.", "The bands have an overlap of 0.28 eV, against an overlap of 0.31 eV without spin–orbit coupling. A narrow gap or an overlap can change much with the method, and these results with it. The 4f electrons of Sm are held in the core. That leaves out their moments, which would scatter the carriers, and their levels, which may lie in the gap and trap them.", "Within 0.3 eV of their bottom, the conduction bands have minima at a point near k = (0.46, 0, 0.02) (4 valleys) and at a point near k = (0.32, 0.1, 0) (8 valleys, 0.17 eV higher). Here k is in the reciprocal axes of the conventional cell. Valleys with a barrier of under 15 meV between them count as one.", "If the real crystal has a gap, even HSE06 may leave it too narrow or closed, since the structure was relaxed without one, which can move the bonds that set it.", "The undoped values hang on the overlap, and the coefficient above all on the assumption that electrons and holes have the same relaxation time. At 300 K the two sets disagree even in its sign, so the bands alone don't settle it.", "The values without an axis are for grains of all orientations side by side. It can conduct under 5% as well along c as it does at best, so the coefficient there is of little use, and a few carriers of the other sign can set it.", "The highest power factor is sought among the dopings of 10¹⁷ to 10²¹ per cm³ that give the coefficient the carriers' own sign, and leave the Fermi level within 0.5 eV of the overlap. At 300, 600 and 900 K its coefficient is under 100 μV/K in size, so the carriers' own conduction of heat would leave a poor thermoelectric.", "The remaining notes are on the crystal's structure and ground state.", "The crystal lies 35 meV per atom above another structure of this formula, one from the Materials Project in space group Pnma."]}, "run_times": {"this_property": ["VASP, r²SCAN single point, 2 runs (6 atoms): 46 s (32 k-points, light settings) and 74 s (144 k-points) on 4 vCPUs (AMD EPYC).", "VASP, r²SCAN single point with band energies (6 atoms, 144 k-points, bands at 553 k-points): 14 min on 4 vCPUs (AMD EPYC).", "VASP, r²SCAN+SOC single point with band energies, 4 runs (6 atoms, 128 k-points): from 5.2 min (bands at 40 k-points) to 12 min (bands at 266 k-points) on 16 vCPUs (AMD EPYC), summing to 38 min.", "BoltzTraP2, band interpolation and Boltzmann transport (6 atoms, 6 bands, 677 irreducible k-points): 21 s on 4 vCPUs (Intel Xeon).", "BoltzTraP2, band interpolation and search for valleys (6 atoms, 6 bands, 677 irreducible k-points): 18 s on 4 vCPUs (Intel Xeon).", "Together these used 11 vCPU-hours."]}}